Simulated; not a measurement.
{"step": "Ta((CH3)3CN)(N(CH3)2)3* + H* → Ta((CH3)3CN)(N(CH3)2)2* + HN(CH3)2*", "face": "Al₃Ta(110)", "about": "Part of a network of reactions for the thermal atomic layer deposition of Al3Ta on itself. The slab was cut from the crystal at rev-vdW-DF2's lattice (a = 3.846, c = 8.550 Å), and is 8.1 Å thick, with its lowest 57% of atoms held and Al outermost. In rev-vdW-DF2 it had the lowest surface energy of 23 endings of 9 low-index faces that aren't polar, each in its smallest cell, at chemical potentials midway between those of the film's equilibria with its two neighbouring solids. In rev-vdW-DF2's tests of this slab with Cl, CO and an adatom, a finer k-mesh than the energies' moved an energy of adsorption by up to 0.01 eV (0.7%), a wider cell (where the site was the same) by 0.01 eV (0.6%), and more held layers by 0.04 eV (2.3%), where the percentages are of those energies' mean size.", "method": "Plane-wave PAW DFT in our DFT code. rev-vdW-DF2 made the structures and vibrations, from starts that learned potentials proposed, and r²SCAN+rVV10, optB88-vdW and RPBE are single points on those structures. optB88-vdW is close kin to rev-vdW-DF2, so their agreement shows little, and RPBE has no dispersion, so it binds large fragments too weakly. A star marks what is adsorbed. Each fragment is alone in its cell on a clean face, where a film that grows is crowded and rough. Energies are electronic, with no zero-point energy unless they say so. The slab is Al88Ta24, with its lowest 64 atoms held, in a cell of 1.86 nm² by 27.5 Å, with a dipole correction. Its k-mesh is 2×2 shifted for structures and 3×3 shifted for energies, which are extrapolated from a Gaussian smearing of 0.2 eV. Each energy had a search for lower electronic states. rev-vdW-DF2's also tested for a magnet, and the other methods have spin only where it found one. Wavenumbers are with the slab held still, so by the reduced mass the stretch of a bond to one of its atoms is too low, by up to about half where that atom is much the lighter. Reactants and products are each at their lowest found, and apart, from runs that aren't among those timed here. For a metal complex that any cycle doses, a whole silane, H2, O2, O3 and N2O, that is only among the forms in which it lands from the gas. Atoms count as bonded within 1.22 times the sum of their covalent radii plus 0.1 Å, and hollows of different stacking aren't told apart.", "search": "The learned potential PET-MAD began 18 scans and 40 guesses with the bonds half made, and refined the lowest, which it also tried at 24 other places. Another learned potential climbed from 32 copies of the lowest tops. DFT tried 2 of the lowest paths, and a lower one may exist. Moves between sites and conformers are taken to be faster than the step. One calculator jumped between all these structures, which is the likely cause of any warning on its trajectory's energy.", "known_errors": ["Against 15 barriers of small molecules on Ru, Rh, Ir and NiAl, derived from measurements (three are those of functionals that match molecular beams, one of them RPBE), the mean absolute error was 0.41 eV (46% of the mean size) in rev-vdW-DF2, 0.50 (55%) in r²SCAN+rVV10, 0.35 (39%) in optB88-vdW and 0.16 (18%) in RPBE. On average rev-vdW-DF2 put the 7 from the gas 0.56 eV (77%) too low, the 5 splittings on the surface 0.29 eV (31%) too low and the 3 recombinations 0.28 eV (22%) too high. In rev-vdW-DF2, 29 differences between them of over 0.2 eV (0.87 on average) were 58% off, and 86% had the right sign. So rev-vdW-DF2 missed our pass mark (0.2 eV and 25%, with differences under 50% off and 85% right in sign). RPBE met it. Trends between faces are barely tested. No measured case had a halogen, a precursor or a large ligand, or was on Mo or a silicide.", "In all 26 whole reactions that were checked against tabulated enthalpies (of metal halides, carbonyls and RuO₄), all four methods put the way from the gaseous precursor to the film too far uphill, by a mean 1.6 to 1.9 eV a molecule (47% to 57% of the mean size). Their spread doesn't show this error, and how it's shared among the steps is unknown.", "A random 162 steps were searched again on PET-MAD alone, about three times as hard and from another seed. In rev-vdW-DF2 its top was over 0.1 eV lower (about 14% of a typical barrier) in 24, and that much higher in 11. Only 10 of the lower ones were converged saddles that lead to the products, and those were at most 0.5 eV lower.", "As a test of the program alone, VASP made r²SCAN+rVV10 single points on the same structures for 1099 steps of smaller fragments without spin. Its barriers differed from our DFT code's by a mean 0.004 eV (0.6% of their mean size), and by at most 0.03."], "outcome": "The top is a saddle that was converged on DFT's forces, with a negative curvature along its mode. DFT relaxations from its two sides gave the structures before and after it. Those could stop at 0.05 eV/Å, so either may be a shelf and no true minimum.", "top_above_the_reactants_eV": {"rev-vdW-DF2": 1.13, "r²SCAN+rVV10": 1.23, "optB88-vdW": 1.23, "RPBE": 0.98, "range": "0.25 eV, 22% of their mean size (0.10 eV without RPBE)"}, "reaction_energy_eV": {"rev-vdW-DF2": -0.64, "r²SCAN+rVV10": -0.68, "optB88-vdW": -0.53, "RPBE": -1.23, "range": "0.70 eV, 91% of their mean size (0.15 eV without RPBE)", "signs": "agree"}, "rates": {"about": "By transition-state theory, at kT/h over the highest in free energy of the top and the two sides, with no tunnelling, diffusion or count of equivalent paths. Where two fragments meet, a constant is per site, and is to be multiplied by both coverages. The adsorbate's atoms vibrate harmonically on a rigid slab, with imaginary modes and those under 50 cm⁻¹ raised to that, which understates the entropy of what is loosely bound.", "°C": [200, 300, 400], "forward": {"rev-vdW-DF2_zero_point_change_to_the_top_eV": -0.11, "rev-vdW-DF2_prefactor_over_the_top_at_300_°C_per_s": "9.6e+13", "log10_rate_constant_per_s": {"rev-vdW-DF2": [3.0, 5.0, 6.5], "r²SCAN+rVV10": [1.9, 4.1, 5.7], "optB88-vdW": [2.0, 4.2, 5.7], "RPBE": [4.6, 6.3, 7.6], "range": [2.7, 2.2, 1.9], "range_without_RPBE": [1.1, 0.9, 0.8]}}, "backward": {"rev-vdW-DF2_zero_point_change_to_the_top_eV": -0.25, "rev-vdW-DF2_prefactor_over_the_top_at_300_°C_per_s": "8.8e+11", "log10_rate_constant_per_s": {"rev-vdW-DF2": [-4.3, -1.4, 0.7], "r²SCAN+rVV10": [-5.7, -2.6, -0.4], "optB88-vdW": [-4.2, -1.3, 0.7], "RPBE": [-9.0, -5.3, -2.7], "range": [4.8, 4.0, 3.4], "range_without_RPBE": [1.5, 1.3, 1.1]}}}, "in_rev-vdW-DF2": {"apart": {"Ta((CH3)3CN)(N(CH3)2)3*": "Ta to 4 Al and 1 Ta; N to 1 Al (×3)", "H*": "H to 2 Al", "Ta((CH3)3CN)(N(CH3)2)2*": "Ta to 4 Al and 1 Ta; N to 1 Al (×2)", "HN(CH3)2*": "N to 1 Al"}, "along_the_path": {"before": {"eV_against_the_top_on_the_structures_mesh": -1.11, "parting_Ta1–N38_Å": 2.33, "forming_N38–H43_Å": 2.63, "bonded": "Ta to 4 Al and 1 Ta; N to 1 Al (×3); H to 1 Al and 1 Ta"}, "top": {"eV_against_the_top_on_the_structures_mesh": 0.0, "parting_Ta1–N38_Å": 3.77, "forming_N38–H43_Å": 1.53, "bonded": "Ta to 4 Al and 1 Ta; N to 1 Al (×3); H to 1 Al and 1 Ta"}, "after": {"eV_against_the_top_on_the_structures_mesh": -0.82, "parting_Ta1–N38_Å": 4.02, "forming_N38–H43_Å": 1.04, "bonded": "Ta to 4 Al and 1 Ta; N to 1 Al (×3)"}}, "at_the_top": {"bonds_to_the_slab_Å": {"Ta1–Ta(s)": [2.84], "Ta1–Al(s)": [2.85, 2.94, 3.17, 3.28], "N15–Al(s)": [2.02], "N29–Al(s)": [2.04], "N38–Al(s)": [1.99], "H43–Al(s)": [1.98], "H43–Ta(s)": [2.08]}, "own_bonds_Å": {"C2–C6": 1.53, "C6–C7": 1.54, "C6–C11": 1.54, "Ta1–N15": 1.93, "C6–N15": 1.5, "Ta1–N20": 2.01, "C16–N20": 1.46, "N20–C21": 1.46, "Ta1–N29": 2.18, "C25–N29": 1.48, "N29–C30": 1.48, "C34–N38": 1.45, "N38–C39": 1.45}, "bader_charge_e": "not given, as its basins were doubtful", "work_function_eV": {"clean": 4.01, "with_it": 3.08}, "d_band_centre_of_the_bonded_atoms_when_clean_eV": 0.47, "largest_move_of_a_slab_atom_Å": 0.27, "wavenumbers_cm-1": "1072i 51 59 64 71 86 95 102 110 118 121 131 146 164 169 183 189 202 204 218 225 229 240 246 252 258 260 267 276 284 297 315 321 330 352 360 375 398 416 473 480 486 487 532 553 659 780 889 890 892 916 916 924 958 963 1001 1008 1013 1027 1037 1052 1058 1072 1091 1103 1115 1122 1124 1150 1163 1187 1194 1198 1209 1221 1334 1340 1368 1374 1378 1379 1391 1400 1403 1405 1407 1408 1412 1413 1419 1424 1424 1429 1433 1434 1438 1444 1447 1452 1453 1459 1463 2828 2849 2859 2877 2878 2896 2903 2908 2915 2919 2923 2927 2935 2940 2944 2953 2975 2981 2985 2990 2999 3001 3005 3009 3022 3048 3066", "structure_Å": "Ta1 0.00 0.00 1.72; C2 -2.15 -0.69 4.59; H3 -1.50 -1.58 4.54; H4 -1.54 0.18 4.87; H5 -2.89 -0.85 5.38; C6 -2.85 -0.45 3.24; C7 -3.91 -1.54 3.03; H8 -4.46 -1.39 2.09; H9 -3.47 -2.55 3.01; H10 -4.63 -1.51 3.86; C11 -3.60 0.89 3.33; H12 -4.39 0.82 4.09; H13 -2.93 1.71 3.62; H14 -4.07 1.16 2.38; N15 -1.84 -0.39 2.13; C16 1.26 -0.38 4.36; H17 0.41 0.30 4.52; H18 1.10 -1.27 4.99; H19 2.17 0.14 4.73; N20 1.41 -0.72 2.95; C21 2.69 -1.40 2.75; H22 2.73 -1.89 1.77; H23 2.85 -2.17 3.53; H24 3.53 -0.69 2.82; C25 -0.69 2.87 2.80; H26 -0.47 3.95 2.75; H27 -1.65 2.68 2.31; H28 -0.77 2.59 3.86; N29 0.38 2.11 2.13; C30 1.66 2.49 2.78; H31 1.86 3.56 2.60; H32 1.62 2.32 3.86; H33 2.51 1.92 2.36; C34 -1.46 -4.05 2.55; H35 -1.54 -5.13 2.80; H36 -2.27 -3.79 1.86; H37 -1.60 -3.47 3.48; N38 -0.18 -3.76 1.94; C39 0.90 -4.13 2.83; H40 0.73 -5.14 3.25; H41 1.87 -4.15 2.28; H42 1.02 -3.41 3.66; H43 0.00 -4.70 0.74; Ta(s) 0.24 -0.21 -1.09; Al(s) 0.51 2.41 0.12; Al(s) -0.02 -2.79 0.21; Al(s) 2.68 0.63 -0.06; Al(s) -2.24 -0.98 0.24; Ta(s) -0.23 -5.24 -1.26"}}, "notes": ["Whatever has over nine atoms other than H is in a wider cell than the rest. Each energy is taken against its own cell's clean slab."], "run_times": ["a search for a fragment's poses with the learned potential PET-MAD (154 atoms): 2,231 s on 16 vCPUs (AMD EPYC).", "a search for a step's saddles with the learned potential PET-MAD (155 atoms): 3,343 s on 16 vCPUs (AMD EPYC).", "rev-vdW-DF2 search for a saddle and its ends in our DFT code, with the learned potential PET-MAD choosing the steps, 2 runs (155 atoms): 964 to 1,446 s each on 16 vCPUs (AMD EPYC, Intel Xeon).", "rev-vdW-DF2 relaxation of a slab in our DFT code (112 atoms): 74 s on 16 vCPUs (AMD EPYC).", "rev-vdW-DF2 single point on a slab in our DFT code, with a search for lower electronic states, 2 runs (112 atoms): 42 to 577 s each on 16 vCPUs (AMD EPYC).", "r²SCAN+rVV10 single point on a slab in our DFT code, with a search for lower electronic states, 2 runs (112 to 155 atoms): 257 to 705 s each on 16 vCPUs (AMD EPYC, Intel Xeon).", "optB88-vdW single point on a slab in our DFT code, with a search for lower electronic states, 2 runs (112 to 155 atoms): 103 to 113 s each on 16 vCPUs (AMD EPYC).", "RPBE single point on a slab in our DFT code, with a search for lower electronic states, 2 runs (112 to 155 atoms): 89 to 131 s each on 16 vCPUs (Intel Xeon).", "searches for saddles and their ends with a learned potential, and not DFT (155 atoms): 22 s on one shared H100.", "a run of our DFT code that needed more memory (155 atoms): 439 s on 16 vCPUs (AMD EPYC).", "rev-vdW-DF2 single point on a slab in our DFT code, with a search for lower electronic states (155 atoms): 509 s on 32 vCPUs (AMD EPYC).", "rev-vdW-DF2 force constants of an adsorbate by finite differences in our DFT code, 8 runs (155 atoms): 835 to 2,904 s each on 16 vCPUs (AMD EPYC, Intel Xeon)."]}